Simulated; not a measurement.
{"formula": "Ra2PbSbO6", "space_group": "Fm-3m", "property": "relaxed structure and formation energy", "method": {"name": "r²SCAN", "program": "dft", "known_error": "On oxides and halides in our tests, it missed measured formation enthalpies by 0.07 eV per atom and volumes by 1% on average."}, "notes": ["A learned potential took the relaxation's first steps, and DFT finished it. No distortion of lower symmetry was looked for, except any that an order of spins or orbitals brings, so the crystal may be unstable against one.", "The values with spin–orbit coupling rest on a further run, with no atom moved. All the others leave it out. In our tests on four compounds of Pb, formation energies lay 0.12 eV per atom below measured enthalpies on average without the coupling, and 0.03 below with it.", "The hull is built from a list of measured and predicted phases of these elements, in the same method. Most of those were relaxed by a learned potential and then loosely by DFT, which in a few left the potential's cell as it was.", "Without spin–orbit coupling, which lowers free atoms of Tl, Pb, Bi and Po, the cohesive energy is too high.", "The states at the Fermi level are averaged over about 0.1 eV.", "The formation energy is relative to bcc Ra, fcc Pb, rhombohedral Sb and O₂ molecules.", "Our list of phases has no other structure of this formula, so none was compared.", "Nearly all the compounds of Ra from which the hull is built are copies of like elements' compounds, so a missing competing phase is likelier than usual.", "Radium has no stable isotope, so this crystal is radioactive."], "caution": "Some of these results are doubtful; see the notes after them.", "values": {"formation_energy_eV_per_atom": -2.11, "energy_above_hull_meV_per_atom": 0, "cohesive_energy_eV_per_atom": 4.64, "band_gap_eV": 0.0, "states_at_fermi_level_per_eV_per_atom": 0.11, "unenhanced_sommerfeld_coefficient_mJ_per_K2_per_mol_of_atoms": 0.25, "density_g_per_cm3": 9.1, "volume_Å3_per_atom": 16.01, "magnetic_order": "none", "formation_energy_with_spin_orbit_eV_per_atom": -2.074, "band_gap_with_spin_orbit_eV": 0.0, "states_at_fermi_level_with_spin_orbit_per_eV_per_atom": 0.11, "dimensions_of_bonding": 3, "is_polar": false, "nearest_neighbours_Å": {"Sb–O": 2.01, "Pb–O": 2.3, "Ra–O": 3.05}, "neighbours": {"Ra": "12 O at 3.05 Å [RaO₁₂ cuboctahedron]", "Pb": "6 O at 2.30 Å [PbO₆ octahedron]", "Sb": "6 O at 2.01 Å [SbO₆ octahedron]", "O": "1 Sb at 2.01 Å, 1 Pb at 2.30 Å (Sb–O–Pb 180°) and 4 Ra at 3.05 Å"}, "shortest_distances_of_other_pairs_Å": {"Ra–Pb": 3.73, "Ra–Sb": 3.73}, "lowest_mixture_of_other_formulas": [{"formula": "Ra4Sb2O9", "space_group": "P6_3/mmc", "share_of_atoms": 0.5, "formation_energy_eV_per_atom": -2.391, "structure_is_by_analogy": true}, {"formula": "RaPbO3", "space_group": "I4/mcm", "share_of_atoms": 0.25, "formation_energy_eV_per_atom": -1.849, "structure_is_by_analogy": true}, {"formula": "RaSb2O6", "space_group": "P-31m", "share_of_atoms": 0.15, "formation_energy_eV_per_atom": -2.045, "structure_is_by_analogy": true}, {"formula": "PbO", "space_group": "P4/nmm", "share_of_atoms": 0.1, "formation_energy_eV_per_atom": -1.248, "structure_is_from": "the Materials Project"}], "energy_above_that_mixture_meV_per_atom": -21}, "structure": {"cell": {"a": 8.619}, "sites": [["Ra", "8c", 0.25, 0.25, 0.25], ["Pb", "4a", 0, 0, 0], ["Sb", "4b", 0.5, 0.5, 0.5], ["O", "24e", 0.267, 0, 0]], "relaxed_in": "r²SCAN", "before_relaxation": {"source": "a guess, made by putting other elements into another crystal's structure, with its cell estimated from like compounds, by learned potentials and a fit to DFT's volumes", "space_group": "Fm-3m", "cell": {"a": 8.733}, "sites": [["Ra", "8c", 0.25, 0.25, 0.25], ["Pb", "4a", 0, 0, 0], ["Sb", "4b", 0.5, 0.5, 0.5], ["O", "24e", 0.2696, 0, 0]]}}, "notes_on_the_results": {"notes": ["One compound that might be among its lowest competing phases, Ra₃₂Pb₂₅Sb₇O₉₆ (structure by analogy, space group Cmmm, with 160 atoms in its primitive cell), went uncalculated, so the energy above the hull may be too low.", "Through its 12 O, Ra shares faces with 6 Ra, 4 Pb and 4 Sb, and corners with 12 Ra. Through its 6 O, Pb shares faces with 8 Ra, and corners with 6 Sb. Through its 6 O, Sb shares faces with 8 Ra, and corners with 6 Pb.", "The relaxed crystal is itself among the listed phases, one built by analogy with a form of Ba₂PbSbO₆.", "No moments survive from a start with parallel spins.", "By the formula's charges, its Sb has a partly filled s shell, so in the real crystal those ions may split into two valences and open a gap. In our tests BaBiO₃, SrBiO₃ and BiO₂ were metals with one Bi site, but had gaps in lower forms with two."]}, "run_times": {"relaxation_and_ground_state": ["The learned potential PET-MAD, first guess at the structure, which DFT may not use (10 atoms): 10 s on 4 vCPUs (Intel Xeon).", "r²SCAN single point, 4 runs (10 atoms): from 6 s (5×5×5 k-mesh, light settings) to 25 s (4×4×4 k-mesh, spin-polarised) on 4 vCPUs (Intel Xeon), summing to 59 s.", "r²SCAN relaxation (10 atoms, 6×6×6 k-mesh, 5 steps): 26 s on 4 vCPUs (Intel Xeon).", "r²SCAN single point with band energies (10 atoms, 7×7×7 k-mesh, bands at 68 k-points): 26 s on 4 vCPUs (Intel Xeon).", "r²SCAN single point with density of states (10 atoms, 5×5×5 k-mesh, 10×10×10 k-mesh for the density of states): 12 s on 4 vCPUs (Intel Xeon).", "r²SCAN+SOC single point with density of states (10 atoms, 5×5×5 k-mesh, 10×10×10 k-mesh for the density of states): 48 s on 16 vCPUs (Intel Xeon).", "Together these used 22 vCPU-minutes."]}}